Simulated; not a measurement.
{"material": "amorphous SiO₂/largely crystalline HfO₂ with an oxide layer of 75% Lu and 25% Rb", "family": "dipole layers between amorphous silica and largely crystalline hafnia", "design": {"dopant": "Rb", "codopant": "Lu", "share": 75}, "added_cations_1e14_per_cm2": {"Lu": 5.44, "Rb": 1.81}, "method": "Learned potentials made this structure. NEP89 quenched the two films, and PET-MAD relaxed them, and then, with every mass set to 25 u, melted the middle of the stack at 5000 K, held it at 3200 K for 4.5 ps, cooled it to 1400 K in 9 ps and then to 100 K, and relaxed it. r²SCAN at 500 eV (PAW, Γ point, dipole correction) then relaxed it for up to 12 steps, towards 0.12 eV/Å. Atoms tagged 0 stayed where the potentials put them, and those tagged 2 moved as one body. The undoped stacks' and crystalline oxides' values were calculated beforehand in the DFT code, with the same PAW files. A threshold shift is the vacuum step of a blank, which is the same stack with a layer of HfO₂, less this stack's.", "check_against_measurements": "This method missed its check: for six elements, differences between mean shifts were 0.32 V off, where 0.25 was allowed and predicting no change gives 0.44. That supports a large change's direction, and not its size. The other quantities are unchecked. No measured shift was compared for Lu. No measured shift was compared for Rb.", "limits": "There is no silicon channel, gate metal or fixed charge, and the layer was put at the interface by hand. The potentials have no explicit long-range electrostatics. PET-MAD's energies favour large dipoles more than r²SCAN's do, so it probably exaggerates differences between layers. The slab's free faces can set its gap. The melt's height is fixed by an assumed volume for each oxide, which the added thickness mostly repeats.", "note": "This is one small glass. Its step scatters from glass to glass by 0.6 to 1.2 V, depending on the layer, so only the mean of many is a prediction. A state's shares are as the DFT code divides it among the atoms, and another division would give other shares.", "zero_of_the_shifts": "The blank only adds HfO₂ to HfO₂, which should shift nothing, yet its vacuum step lies 0.26 ± 0.05 V from that of the stack with no layer, for an unknown cause. So the zero of these shifts is unsure by about that much, and those from the blank were mostly more negative than the measured ones.", "threshold_shift_of_all_cells_V": {"mean": -0.663, "standard_error": 0.092, "cells": 127, "mean_from_the_stack_with_no_layer": -0.401}, "r2SCAN": {"vacuum_step_hafnia_less_silica_eV": -0.265, "slab_gap_eV": 4.281, "highest_filled_state_shares": {"O": 0.86, "Si": 0.01, "Hf": 0.03, "Lu": 0.1, "Rb": 0.0}, "lowest_empty_state_shares": {"O": 0.49, "Si": 0.03, "Hf": 0.44, "Lu": 0.03, "Rb": 0.01}, "threshold_shift_V": -0.189, "largest_force_left_eV_per_angstrom": 0.567, "dopants": {"Lu": {"effective_coordination_number": 5.54, "oxygen_bond_angstrom": 2.22, "share_of_its_oxygens_on_Si": 0.36, "share_of_its_oxygens_on_Hf": 0.64}, "Rb": {"effective_coordination_number": 6.77, "oxygen_bond_angstrom": 3.144, "share_of_its_oxygens_on_Si": 0.73, "share_of_its_oxygens_on_Hf": 0.27}}, "Si_O_Si_bridges": 43, "oxygens_on_one_Si": 10, "O_O_bonds": 0}, "structure_from_the_learned_potentials": {"cell_angstrom": [10.5, 10.5, 30.0], "elements": "O O Si Si Si O O O Si O O Si O O Si O Si O Si Si O O O O O Si O Si O O O O Si O Si Si O O Si O O O O Si O O O O O O Si O O Si O O O O O O Si O Si O Si Si O O O Si Si O O O O O O O Hf O O Hf O Hf O Hf Hf O Hf O Hf Hf O O Hf O O O Hf O O O O O O Hf O O Hf O O Hf O O Hf O Hf O Hf O Hf Hf Hf O Hf O Hf O O O Hf O O O O O O O O O Hf O O Hf O O Lu O O Lu O Lu Lu O O O Lu Rb O Rb Lu O", "tags": "111000111001100110111010000111100000001000100111101011110011111010111000221111211121221112211211222122211221112111112111122122111212121122111112111111111111111111", "positions_angstrom": [[6.375, 0.734, 11.061], [9.136, 0.8, 10.94], [0.446, 5.64, 11.185], [5.177, 0.056, 7.152], [10.236, 8.836, 7.538], [8.065, 0.122, 8.851], [2.081, 6.153, 14.758], [5.285, 8.802, 10.626], [4.053, 0.894, 16.348], [1.141, 4.42, 7.931], [4.697, 5.555, 5.971], [0.967, 2.836, 12.138], [7.784, 2.91, 11.771], [2.021, 5.082, 5.567], [1.091, 3.98, 6.365], [0.065, 4.056, 11.39], [7.365, 9.615, 13.683], [6.965, 6.523, 7.115], [9.065, 10.037, 9.944], [4.621, 4.181, 9.589], [0.925, 6.139, 9.724], [5.476, 10.496, 8.715], [8.097, 6.776, 9.489], [4.266, 1.364, 6.753], [8.49, 2.088, 7.122], [3.159, 6.142, 6.097], [2.283, 10.496, 5.781], [5.235, 10.392, 10.278], [1.516, 3.738, 13.43], [4.119, 2.64, 9.376], [9.5, 6.34, 11.618], [9.384, 10.019, 6.742], [2.674, 8.983, 6.295], [4.204, 9.258, 6.872], [2.622, 1.268, 6.765], [8.585, 3.684, 6.778], [8.774, 4.814, 7.959], [2.877, 6.382, 7.684], [2.901, 1.601, 9.759], [6.706, 0.15, 6.546], [2.934, 7.616, 5.413], [1.292, 8.655, 7.127], [7.807, 0.66, 13.224], [8.154, 0.487, 7.273], [1.854, 2.555, 6.187], [2.024, 3.114, 18.893], [3.193, 4.937, 9.742], [5.472, 1.065, 15.658], [5.336, 4.53, 10.998], [9.471, 7.399, 7.345], [2.226, 5.229, 13.489], [7.084, 4.106, 6.188], [7.013, 6.994, 11.77], [7.766, 1.34, 11.705], [6.279, 5.009, 13.425], [4.614, 6.847, 12.302], [10.009, 3.853, 5.932], [5.543, 4.683, 8.335], [5.937, 9.098, 13.06], [1.581, 6.076, 12.226], [8.352, 7.318, 10.96], [3.725, 4.696, 13.177], [5.703, 7.967, 11.938], [2.164, 1.002, 8.325], [5.04, 5.242, 12.456], [2.068, 5.464, 8.748], [1.914, 2.285, 10.87], [3.685, 0.389, 10.551], [2.791, 0.325, 15.578], [8.352, 6.4, 7.977], [6.032, 5.204, 6.861], [10.206, 9.215, 9.118], [9.4, 3.23, 22.942], [1.895, 10.09, 22.323], [10.012, 1.617, 20.95], [7.341, 1.144, 18.765], [2.782, 8.517, 17.027], [10.105, 6.441, 19.006], [3.337, 8.491, 22.772], [4.803, 3.402, 19.609], [7.557, 4.378, 20.881], [9.141, 8.344, 18.914], [9.979, 8.574, 24.587], [5.777, 3.516, 21.424], [1.925, 1.496, 24.248], [3.106, 1.454, 22.586], [6.748, 0.212, 17.048], [4.938, 5.538, 21.515], [1.816, 3.411, 16.967], [4.154, 3.272, 22.738], [8.712, 1.311, 22.738], [0.706, 10.477, 20.595], [0.139, 8.556, 20.372], [6.836, 4.647, 23.483], [5.968, 10.374, 21.633], [8.307, 1.38, 16.424], [9.791, 6.924, 22.701], [7.238, 7.637, 24.513], [5.962, 6.511, 23.562], [7.159, 9.622, 15.278], [9.906, 10.066, 22.447], [1.53, 3.446, 22.449], [2.006, 8.542, 24.402], [6.928, 1.849, 21.894], [0.402, 4.819, 16.614], [0.652, 6.817, 24.162], [1.749, 6.706, 22.463], [4.584, 0.149, 17.811], [6.222, 7.543, 20.459], [2.292, 4.968, 20.712], [1.918, 4.921, 24.471], [3.612, 1.667, 19.226], [9.877, 3.392, 18.984], [10.427, 9.961, 15.185], [9.142, 1.663, 18.23], [10.1, 10.475, 18.729], [8.745, 5.134, 22.703], [7.674, 6.865, 19.222], [0.773, 3.342, 20.542], [4.918, 7.025, 18.908], [1.063, 6.74, 20.489], [3.049, 5.067, 22.763], [0.537, 3.279, 24.143], [5.242, 9.326, 19.992], [8.408, 8.434, 23.108], [9.921, 1.314, 24.43], [3.558, 8.631, 18.909], [10.145, 5.011, 21.043], [4.632, 1.306, 20.928], [7.405, 10.227, 23.106], [9.029, 4.654, 16.043], [9.942, 5.105, 24.483], [2.286, 10.39, 19.078], [5.422, 8.282, 22.325], [7.434, 6.776, 22.086], [2.892, 8.175, 20.843], [3.967, 6.657, 23.823], [4.333, 10.415, 23.01], [7.856, 4.438, 17.602], [7.685, 9.028, 20.789], [8.638, 5.053, 19.347], [2.12, 1.658, 20.8], [3.543, 2.273, 17.101], [0.713, 10.164, 24.036], [8.582, 6.304, 15.223], [0.396, 1.909, 16.657], [9.698, 1.375, 14.703], [2.24, 6.875, 18.887], [8.571, 8.607, 13.472], [1.19, 10.075, 16.903], [10.446, 8.19, 17.216], [3.776, 5.248, 19.173], [8.199, 4.591, 12.833], [3.052, 5.008, 17.153], [8.469, 8.896, 10.901], [8.953, 3.508, 14.448], [8.964, 8.406, 15.603], [1.988, 9.607, 13.156], [0.292, 1.618, 12.877], [5.457, 6.283, 15.906], [1.62, 6.712, 16.804], [7.852, 9.047, 17.546]]}, "structure_after_r2SCAN": {"cell_angstrom": [10.5, 10.5, 30.0], "elements": "O O Si Si Si O O O Si O O Si O O Si O Si O Si Si O O O O O Si O Si O O O O Si O Si Si O O Si O O O O Si O O O O O O Si O O Si O O O O O O Si O Si O Si Si O O O Si Si O O O O O O O Hf O O Hf O Hf O Hf Hf O Hf O Hf Hf O O Hf O O O Hf O O O O O O Hf O O Hf O O Hf O O Hf O Hf O Hf O Hf Hf Hf O Hf O Hf O O O Hf O O O O O O O O O Hf O O Hf O O Lu O O Lu O Lu Lu O O O Lu Rb O Rb Lu O", "tags": "111000111001100110111010000111100000001000100111101011110011111010111000221111211121221112211211222122211221112111112111122122111212121122111112111111111111111111", "positions_angstrom": [[6.341, 0.444, 11.157], [9.096, 0.698, 10.975], [0.391, 5.386, 11.244], [5.177, 0.056, 7.152], [10.236, 8.836, 7.538], [8.065, 0.122, 8.851], [2.277, 5.73, 14.782], [5.019, 8.68, 10.571], [4.382, -0.028, 16.305], [1.141, 4.42, 7.931], [4.697, 5.555, 5.971], [0.984, 2.551, 12.143], [7.639, 2.535, 12.161], [2.021, 5.082, 5.567], [1.091, 3.98, 6.365], [-0.022, 3.792, 11.516], [7.427, 8.976, 13.549], [6.965, 6.523, 7.115], [9.021, 9.962, 9.945], [4.624, 4.113, 9.547], [0.928, 5.983, 9.826], [5.476, 10.496, 8.715], [8.367, 6.765, 9.516], [4.266, 1.364, 6.753], [8.49, 2.088, 7.122], [3.159, 6.142, 6.097], [2.283, 10.496, 5.781], [5.174, 10.277, 10.267], [1.603, 3.382, 13.425], [4.104, 2.593, 9.29], [9.446, 6.065, 11.66], [9.384, 10.019, 6.742], [2.674, 8.983, 6.295], [4.204, 9.258, 6.872], [2.622, 1.268, 6.765], [8.585, 3.684, 6.778], [8.774, 4.814, 7.959], [2.877, 6.382, 7.684], [2.908, 1.568, 9.731], [6.706, 0.15, 6.546], [2.934, 7.616, 5.413], [1.292, 8.655, 7.127], [7.958, 0.017, 13.226], [8.154, 0.487, 7.273], [1.854, 2.555, 6.187], [2.322, 2.183, 18.857], [3.225, 4.913, 9.701], [5.798, 0.212, 15.631], [5.39, 4.308, 10.944], [9.471, 7.399, 7.345], [2.325, 4.854, 13.474], [7.084, 4.106, 6.188], [6.797, 6.778, 11.362], [7.725, 0.994, 11.861], [6.375, 4.94, 13.343], [4.494, 6.584, 12.183], [10.009, 3.853, 5.932], [5.543, 4.683, 8.335], [5.922, 8.711, 12.98], [1.556, 5.74, 12.303], [8.352, 7.222, 11.114], [3.822, 4.362, 13.091], [5.554, 7.716, 11.75], [2.164, 1.002, 8.325], [5.103, 5.026, 12.385], [2.068, 5.464, 8.748], [1.902, 2.253, 10.797], [3.667, 0.364, 10.534], [3.144, -0.631, 15.516], [8.352, 6.4, 7.977], [6.032, 5.204, 6.861], [10.206, 9.215, 9.118], [9.711, 2.279, 22.913], [2.205, 9.14, 22.294], [10.326, 0.652, 20.892], [7.684, 0.202, 18.706], [3.049, 7.599, 17.033], [10.502, 5.486, 18.819], [3.648, 7.54, 22.743], [5.105, 2.452, 19.592], [7.873, 3.441, 20.811], [9.496, 7.396, 18.745], [10.29, 7.623, 24.558], [6.098, 2.577, 21.402], [2.236, 0.545, 24.219], [3.417, 0.503, 22.556], [7.07, -0.688, 16.998], [5.259, 4.594, 21.504], [2.129, 2.483, 16.934], [4.465, 2.322, 22.709], [9.023, 0.36, 22.708], [1.015, 9.51, 20.563], [0.404, 7.592, 20.292], [7.147, 3.696, 23.453], [6.284, 9.425, 21.61], [8.629, 0.448, 16.37], [10.102, 5.973, 22.672], [7.549, 6.686, 24.484], [6.273, 5.56, 23.532], [7.422, 8.75, 15.138], [10.216, 9.114, 22.418], [1.841, 2.495, 22.419], [2.317, 7.591, 24.373], [7.235, 0.909, 21.87], [0.727, 3.881, 16.443], [0.962, 5.866, 24.133], [2.059, 5.755, 22.434], [4.915, -0.779, 17.756], [6.549, 6.612, 20.435], [2.602, 4.02, 20.674], [2.228, 3.97, 24.442], [3.909, 0.72, 19.205], [10.186, 2.449, 18.935], [10.665, 9.139, 14.965], [9.485, 0.716, 18.174], [10.43, 9.511, 18.638], [9.056, 4.183, 22.674], [8.071, 5.978, 19.231], [1.09, 2.399, 20.508], [5.25, 6.086, 18.876], [1.372, 5.797, 20.47], [3.36, 4.116, 22.734], [0.848, 2.328, 24.113], [5.537, 8.382, 19.961], [8.718, 7.483, 23.079], [10.232, 0.363, 24.401], [3.856, 7.696, 18.909], [10.457, 4.105, 20.973], [4.923, 0.341, 20.893], [7.716, 9.276, 23.077], [9.338, 3.91, 15.968], [10.252, 4.154, 24.454], [2.596, 9.451, 19.05], [5.733, 7.331, 22.296], [7.748, 5.83, 22.057], [3.164, 7.258, 20.827], [4.278, 5.706, 23.794], [4.644, 9.464, 22.981], [8.209, 3.637, 17.528], [7.94, 8.126, 20.802], [8.98, 4.139, 19.298], [2.42, 0.72, 20.77], [3.811, 1.314, 17.067], [1.024, 9.213, 24.007], [8.928, 5.456, 14.852], [0.73, 0.959, 16.574], [9.952, 0.645, 14.632], [2.586, 5.944, 18.898], [8.478, 7.821, 13.08], [1.478, 9.162, 16.752], [10.678, 7.291, 16.997], [4.098, 4.299, 19.12], [8.335, 4.266, 13.023], [3.32, 4.089, 17.101], [8.372, 8.822, 10.853], [9.083, 2.748, 14.469], [9.239, 7.577, 15.344], [2.343, 8.869, 13.001], [0.48, 1.208, 12.816], [5.321, 5.948, 15.779], [1.825, 5.797, 16.88], [8.157, 8.101, 17.388]]}, "run_times": ["melt and quench of 2 cells with the learned potential PET-MAD, 64 runs (162 atoms): 2,003 to 5,338 s each on 4 vCPUs (AMD EPYC, Intel Xeon).", "r²SCAN relaxation, 128 runs (162 atoms): 145 to 901 s each on 16 vCPUs (AMD EPYC, Intel Xeon).", "HSE06 single point, 4 runs (162 atoms): 586 to 920 s each on 16 vCPUs (AMD EPYC, Intel Xeon)."]}